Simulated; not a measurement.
{"formula": "Fe2TiO4", "space_group": "Imma", "property": "the elastic constants, and the bulk, shear and Young's moduli", "method": {"name": "small strains, starting from the crystal as relaxed in PBEsol", "program": "our DFT code", "run_in": "PBEsol", "as_run": ["Our DFT code strained the relaxed crystal, in PBEsol."], "by_quantity": ["elastic constant C₁₁, elastic constant C₁₂, elastic constant C₁₃, elastic constant C₃₃, elastic constant C₄₄, elastic constant C₆₆: PBEsol; in the model cell's axes, which needn't be the real crystal's"], "in_general": "The cell is strained slightly along each independent direction, its atoms are relaxed, and the elastic constants are read from the stresses, in the ground state's own method and magnetic order. The moduli are Hill's means for a dense polycrystal at 0 K. They say how a perfect crystal gives at first, and nothing of when it yields or breaks. Our DFT code, VASP or ABINIT gives the forces and stresses, and our own scripts fit the constants to them. Outside our DFT code they also relax the atoms, and they correct VASP's stress for its cutoff.", "caveats": ["The ground state's runs didn't search the filling of the open d or f shell, so a state of lower energy, perhaps with a gap, may have been missed.", "The real crystal is a cubic inverse spinel, with Ti and Fe mixed on the octahedral sites. This is an ordered model of it, in Imma, whose a and b axes lie at 45° to the cube's."]}, "notes": ["Our DFT code strained the relaxed crystal, in PBEsol."], "structure": {"cell": {"a": 5.757, "b": 5.967, "c": 8.416}, "sites": [["Fe", "4c", 0.25, 0.25, 0.25], ["Fe", "4e", 0, 0.25, 0.6367], ["Ti", "4a", 0, 0, 0], ["O", "8h", 0, 0.0089, 0.2363], ["O", "8i", 0.2344, 0.25, 0.0035]], "relaxed_in": "PBEsol", "starting_structure": "a guess, made by putting its elements into the structure of NiFe2O4 from the Materials Project"}, "values": {"bulk_modulus_in_GPa": 176, "shear_modulus_in_GPa": 44, "Young's_modulus_in_GPa": 123}, "notes_on_the_results": {"notes": ["Elastic constants in GPa (atoms relaxed under strains of about 2%, x along a and y in the plane of a and b): C₁₁ = 217, C₁₂ = 134, C₁₃ = 143, C₂₂ = 303, C₂₃ = 151, C₃₃ = 228, C₄₄ = 42.3, C₅₅ = 50.1, C₆₆ = 30.8.", "A polycrystal, by Hill's mean: bulk modulus 176 GPa, shear modulus 44.3 GPa, Young's modulus 123 GPa, Poisson's ratio 0.38."]}, "run_times": {"this_calculation": ["Our DFT code, PBEsol relaxation in a fixed cell for the elastic constants, 7 runs (14 atoms, 12×12×12 k-mesh, spin-polarised): from 77 s (3 steps) to 15 min (6 steps) on 16 vCPUs, summing to 56 min."]}}